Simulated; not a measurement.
{"series": "The ions of Mn(CO)4X, in the gas", "what_changes": "the ligand X", "about": "These values are gathered from the members' own records, and the series may have further members that aren't given here. A pair of members is compared in the methods that have both. The methods disagree on it if two put it in opposite orders, each by more than any stated margin, and it's otherwise too close to tell if one is within that margin. Signs are counted likewise. A percentage is null where the mean size is within the margin. Agreement between methods doesn't show that they're right.", "quantities": [{"quantity": "the vertical ionisation energy, in eV", "methods_and_checks": ["Single points in PySCF, in a triple-zeta basis with diffuse functions (quadruple zeta for CCSD(T)), on ωB97X-D3(BJ) structures, with a shared spin–orbit shift and, unless the value is vertical, zero-point energy. A member may never have been made. The check that follows covers only the members that are marked as within it. On 24 measured vertical ionisation energies of transition metals' compounds (d⁰ and d¹⁰ halides and oxides, metallocenes and two carbonyls), ωB97M-V is off by a mean of 0.22 eV (2.3%), which passes the limit of 5% that was set beforehand, as do its trends."], "members": [{"member": "MnH(CO)4 (X = H)", "ωB97M-V": 8.56, "PBE0-D3(BJ)": 8.72, "r²SCAN-D4": 8.98, "B2GP-PLYP-D3(BJ)": 9.52, "CCSD(T)": 8.85}, {"member": "MnMe(CO)4 (X = Me)", "ωB97M-V": 8.36, "PBE0-D3(BJ)": 8.48, "r²SCAN-D4": 8.69, "B2GP-PLYP-D3(BJ)": 9.24}, {"member": "MnEt(CO)4 (X = Et)", "note": "MnEt(CO)4 has 1 further Mn–C contact at a bonding distance (2.24 Å) and 1 further Mn–H contact at a bonding distance (1.76 Å). The double hybrid lies 0.60 eV outside the other functionals' range for this value. Either side may be wrong, as where one determinant describes a species badly.", "ωB97M-V": 7.96, "PBE0-D3(BJ)": 8.1, "r²SCAN-D4": 8.3, "B2GP-PLYP-D3(BJ)": 8.9}, {"member": "Mn(CF3)(CO)4 (X = CF3, trifluoromethyl)", "ωB97M-V": 8.85, "PBE0-D3(BJ)": 8.96, "r²SCAN-D4": 9.15, "B2GP-PLYP-D3(BJ)": 9.73}, {"member": "Mn(SiH3)(CO)4 (X = SiH3, silyl)", "ωB97M-V": 8.59, "PBE0-D3(BJ)": 8.67, "r²SCAN-D4": 8.87, "B2GP-PLYP-D3(BJ)": 9.38}, {"member": "MnCl(CO)4 (X = Cl)", "note": "The double hybrid lies 0.79 eV outside the other functionals' range for this value. Either side may be wrong, as where one determinant describes a species badly.", "ωB97M-V": 8.9, "PBE0-D3(BJ)": 8.9, "r²SCAN-D4": 9.0, "B2GP-PLYP-D3(BJ)": 9.79}, {"member": "MnBr(CO)4 (X = Br)", "note": "The double hybrid lies 0.74 eV outside the other functionals' range for this value. Either side may be wrong, as where one determinant describes a species badly.", "ωB97M-V": 8.84, "PBE0-D3(BJ)": 8.79, "r²SCAN-D4": 8.87, "B2GP-PLYP-D3(BJ)": 9.6}, {"member": "MnI(CO)4 (X = I)", "note": "The double hybrid lies 0.71 eV outside the other functionals' range for this value. Either side may be wrong, as where one determinant describes a species badly.", "ωB97M-V": 8.65, "PBE0-D3(BJ)": 8.56, "r²SCAN-D4": 8.6, "B2GP-PLYP-D3(BJ)": 9.35}], "agreement": {"margin": 0.05, "all methods": {"on_each_member's_sign": {"agree": 8, "disagree": 0}, "on_each_pair's_order": {"agree": 19, "disagree": 5, "too_close_to_tell": 4}}, "PBE0-D3(BJ) against ωB97M-V": {"on_each_member's_sign": {"agree": 8, "disagree": 0}, "on_each_pair's_order": {"agree": 23, "disagree": 2, "too_close_to_tell": 3}, "mean_difference": 0.0588, "mean_absolute_difference_as_percent_of_the_mean_size": 1.1, "mean_absolute_difference_in_changes_between_members_as_percent_of_their_mean_size": 31.1}, "r²SCAN-D4 against ωB97M-V": {"on_each_member's_sign": {"agree": 8, "disagree": 0}, "on_each_pair's_order": {"agree": 19, "disagree": 4, "too_close_to_tell": 5}, "mean_difference": 0.219, "mean_absolute_difference_as_percent_of_the_mean_size": 2.7, "mean_absolute_difference_in_changes_between_members_as_percent_of_their_mean_size": 55.9}, "B2GP-PLYP-D3(BJ) against ωB97M-V": {"on_each_member's_sign": {"agree": 8, "disagree": 0}, "on_each_pair's_order": {"agree": 23, "disagree": 1, "too_close_to_tell": 4}, "mean_difference": 0.85, "mean_absolute_difference_as_percent_of_the_mean_size": 9.9, "mean_absolute_difference_in_changes_between_members_as_percent_of_their_mean_size": 30.4}}}, {"quantity": "the adiabatic ionisation energy, in eV", "methods_and_checks": ["Single points in PySCF, in a triple-zeta basis with diffuse functions (quadruple zeta for CCSD(T)), on ωB97X-D3(BJ) structures, with a shared spin–orbit shift and, unless the value is vertical, zero-point energy. A member may never have been made. Each ion has the lowest form that any start reached. Other isomers weren't searched for, and may lie lower. The check that follows covers only the members that are marked as within it. On 23 measured adiabatic ionisation energies of transition metals' compounds (small oxides, carbonyls, Cp compounds and three monofluorides), ωB97M-V is off by a mean of 0.22 eV (2.9%), which passes the limit of 5% that was set beforehand, as do its trends."], "members": [{"member": "MnH(CO)4 (X = H)", "note": "The methods disagree on the spin of MnH(CO)4⁺: the doublet is lower in r²SCAN-D4, by up to 0.24 eV. The relaxed MnH(CO)4⁺ is taken as the quartet in every method. ωB97M-V is 0.65 eV from CCSD(T) for this value, so the main value is unsure. Its own record has more doubts.", "ωB97M-V": 7.67, "PBE0-D3(BJ)": 8.06, "r²SCAN-D4": 8.84, "B2GP-PLYP-D3(BJ)": 9.09, "CCSD(T)": 8.32}, {"member": "MnMe(CO)4 (X = Me)", "note": "The methods disagree on the spin of MnMe(CO)4⁺: the doublet is lower in r²SCAN-D4 and B2GP-PLYP-D3(BJ), by up to 0.40 eV. The relaxed MnMe(CO)4⁺ is taken as the quartet in every method. The methods disagree on the spin of MnMe(CO)4⁺: the sextet is lower in ωB97M-V, by up to 0.10 eV. The relaxed MnMe(CO)4⁺ is taken as the quartet in every method. Its own record has more doubts.", "ωB97M-V": 7.57, "PBE0-D3(BJ)": 7.94, "r²SCAN-D4": 8.69, "B2GP-PLYP-D3(BJ)": 9.0}, {"member": "MnEt(CO)4 (X = Et)", "note": "MnEt(CO)4 has 1 further Mn–C contact at a bonding distance (2.24 Å) and 1 further Mn–H contact at a bonding distance (1.76 Å). ωB97M-V lies 0.31 eV outside the other functionals' range for this value, so the main value is unsure. In smaller compounds of transition metals where it did so, CCSD(T) usually lay towards the others. The double hybrid lies 0.70 eV outside the other functionals' range for this value. Either side may be wrong, as where one determinant describes a species badly.", "ωB97M-V": 7.45, "PBE0-D3(BJ)": 7.76, "r²SCAN-D4": 8.08, "B2GP-PLYP-D3(BJ)": 8.79}, {"member": "Mn(CF3)(CO)4 (X = CF3, trifluoromethyl)", "note": "ωB97M-V lies 0.30 eV outside the other functionals' range for this value, so the main value is unsure. In smaller compounds of transition metals where it did so, CCSD(T) usually lay towards the others. The quartet of Mn(CF3)(CO)4⁺ lies too close to its doublet to be sure of its spin. Its own record has more doubts.", "ωB97M-V": 8.23, "PBE0-D3(BJ)": 8.53, "r²SCAN-D4": 8.88, "B2GP-PLYP-D3(BJ)": 9.47}, {"member": "Mn(SiH3)(CO)4 (X = SiH3, silyl)", "note": "Mn(SiH3)(CO)4⁺ has 1 new Mn–H contact at a bonding distance (1.77 Å). So this value isn't comparable with an intact ion's. ", "ωB97M-V": 7.49, "PBE0-D3(BJ)": 7.72, "r²SCAN-D4": 7.96, "B2GP-PLYP-D3(BJ)": 8.25}, {"member": "MnCl(CO)4 (X = Cl)", "note": "ωB97M-V lies 0.57 eV outside the other functionals' range for this value, so the main value is unsure. In smaller compounds of transition metals where it did so, CCSD(T) usually lay towards the others. In r²SCAN-D4 the adiabatic ionisation energy is above the vertical one, by up to 0.28 eV in electronic energy, which a method's own lowest structures and states couldn't give. These are single points on ωB97X-D3(BJ)'s, so at least one of the two values is poor there.", "ωB97M-V": 7.27, "PBE0-D3(BJ)": 7.84, "r²SCAN-D4": 9.1, "B2GP-PLYP-D3(BJ)": 8.47}, {"member": "MnBr(CO)4 (X = Br)", "note": "ωB97M-V lies 0.58 eV outside the other functionals' range for this value, so the main value is unsure. In smaller compounds of transition metals where it did so, CCSD(T) usually lay towards the others. In r²SCAN-D4 the adiabatic ionisation energy is above the vertical one, by up to 0.47 eV in electronic energy, which a method's own lowest structures and states couldn't give. These are single points on ωB97X-D3(BJ)'s, so at least one of the two values is poor there.", "ωB97M-V": 7.32, "PBE0-D3(BJ)": 7.9, "r²SCAN-D4": 9.16, "B2GP-PLYP-D3(BJ)": 8.56}, {"member": "MnI(CO)4 (X = I)", "note": "The methods disagree on the spin of MnI(CO)4⁺: the quartet is lower in r²SCAN-D4, by up to 0.66 eV. The relaxed MnI(CO)4⁺ is taken as the sextet in every method. ωB97M-V lies 0.60 eV outside the other functionals' range for this value, so the main value is unsure. In smaller compounds of transition metals where it did so, CCSD(T) usually lay towards the others. Its own record has more doubts.", "ωB97M-V": 7.39, "PBE0-D3(BJ)": 7.99, "B2GP-PLYP-D3(BJ)": 8.71}]}, {"quantity": "the adiabatic electron affinity, in eV", "methods_and_checks": ["Single points in PySCF, in a triple-zeta basis with diffuse functions (quadruple zeta for CCSD(T)), on ωB97X-D3(BJ) structures, with a shared spin–orbit shift and, unless the value is vertical, zero-point energy. A member may never have been made. Each ion has the lowest form that any start reached. Other isomers weren't searched for, and may lie lower. The check that follows covers only the members that are marked as within it. On 36 measured adiabatic electron affinities of transition metals' compounds (mostly oxides and carbonyls, with only two halides), ωB97M-V is off by a mean of 0.20 eV (9.8%), which passes the limit of 12% that was set beforehand, as do its trends."], "members": [{"member": "MnH(CO)4 (X = H)", "note": "ωB97M-V is 0.38 eV from CCSD(T) for this value, so the main value is unsure.", "ωB97M-V": 1.95, "PBE0-D3(BJ)": 2.3, "r²SCAN-D4": 2.56, "B2GP-PLYP-D3(BJ)": 2.88, "CCSD(T)": 2.34}, {"member": "MnMe(CO)4 (X = Me)", "note": "In B2GP-PLYP-D3(BJ) the vertical affinity is above the adiabatic one, by up to 0.39 eV in electronic energy, which a method's own lowest structures and states couldn't give. These are single points on ωB97X-D3(BJ)'s, so at least one of the two values is poor there. In the reference determinant of B2GP-PLYP-D3(BJ), MnMe(CO)4⁻ is a mixture of spins (⟨S²⟩ is 1.24, against 0.75 for a pure doublet), which makes B2GP-PLYP-D3(BJ) less sure.", "ωB97M-V": 1.79, "PBE0-D3(BJ)": 2.11, "r²SCAN-D4": 2.33, "B2GP-PLYP-D3(BJ)": 1.82}, {"member": "MnEt(CO)4 (X = Et)", "note": "MnEt(CO)4 has 1 further Mn–C contact at a bonding distance (2.24 Å) and 1 further Mn–H contact at a bonding distance (1.76 Å). MnEt(CO)4⁻ has 1 stretched or broken Mn–C bond (3.05 Å) and 1 stretched or broken Mn–H bond (3.22 Å). So this value isn't comparable with an intact ion's. ωB97M-V lies 0.32 eV outside the other functionals' range for this value, so the main value is unsure. In smaller compounds of transition metals where it did so, CCSD(T) usually lay towards the others.", "ωB97M-V": 1.28, "PBE0-D3(BJ)": 1.59, "r²SCAN-D4": 1.73, "B2GP-PLYP-D3(BJ)": 1.97}, {"member": "Mn(CF3)(CO)4 (X = CF3, trifluoromethyl)", "note": "ωB97M-V lies 0.34 eV outside the other functionals' range for this value, so the main value is unsure. In smaller compounds of transition metals where it did so, CCSD(T) usually lay towards the others.", "ωB97M-V": 2.3, "PBE0-D3(BJ)": 2.63, "r²SCAN-D4": 2.79, "B2GP-PLYP-D3(BJ)": 3.07}, {"member": "Mn(SiH3)(CO)4 (X = SiH3, silyl)", "note": "ωB97M-V lies 0.30 eV outside the other functionals' range for this value, so the main value is unsure. In smaller compounds of transition metals where it did so, CCSD(T) usually lay towards the others.", "ωB97M-V": 2.34, "PBE0-D3(BJ)": 2.64, "r²SCAN-D4": 2.86, "B2GP-PLYP-D3(BJ)": 3.39}, {"member": "MnCl(CO)4 (X = Cl)", "note": "In the reference determinant of B2GP-PLYP-D3(BJ), MnCl(CO)4⁻ is a mixture of spins (⟨S²⟩ is 1.36, against 0.75 for a pure doublet), which makes B2GP-PLYP-D3(BJ) less sure.", "ωB97M-V": 2.09, "PBE0-D3(BJ)": 2.42, "r²SCAN-D4": 2.62, "B2GP-PLYP-D3(BJ)": 1.92}, {"member": "MnBr(CO)4 (X = Br)", "note": "In the reference determinant of B2GP-PLYP-D3(BJ), MnBr(CO)4⁻ is a mixture of spins (⟨S²⟩ is 1.34, against 0.75 for a pure doublet), which makes B2GP-PLYP-D3(BJ) less sure.", "ωB97M-V": 2.18, "PBE0-D3(BJ)": 2.49, "r²SCAN-D4": 2.67, "B2GP-PLYP-D3(BJ)": 2.04}, {"member": "MnI(CO)4 (X = I)", "note": "In the reference determinant of B2GP-PLYP-D3(BJ), MnI(CO)4⁻ is a mixture of spins (⟨S²⟩ is 1.31, against 0.75 for a pure doublet), which makes B2GP-PLYP-D3(BJ) less sure.", "ωB97M-V": 2.3, "PBE0-D3(BJ)": 2.58, "r²SCAN-D4": 2.74, "B2GP-PLYP-D3(BJ)": 2.2}], "agreement": {"margin": 0.05, "all methods": {"on_each_member's_sign": {"agree": 8, "disagree": 0}, "on_each_pair's_order": {"agree": 19, "disagree": 4, "too_close_to_tell": 5}}, "PBE0-D3(BJ) against ωB97M-V": {"on_each_member's_sign": {"agree": 8, "disagree": 0}, "on_each_pair's_order": {"agree": 25, "disagree": 0, "too_close_to_tell": 3}, "mean_difference": 0.316, "mean_absolute_difference_as_percent_of_the_mean_size": 15.6, "mean_absolute_difference_in_changes_between_members_as_percent_of_their_mean_size": 6.4}, "r²SCAN-D4 against ωB97M-V": {"on_each_member's_sign": {"agree": 8, "disagree": 0}, "on_each_pair's_order": {"agree": 24, "disagree": 0, "too_close_to_tell": 4}, "mean_difference": 0.509, "mean_absolute_difference_as_percent_of_the_mean_size": 25.1, "mean_absolute_difference_in_changes_between_members_as_percent_of_their_mean_size": 16.1}, "B2GP-PLYP-D3(BJ) against ωB97M-V": {"on_each_member's_sign": {"agree": 8, "disagree": 0}, "on_each_pair's_order": {"agree": 20, "disagree": 4, "too_close_to_tell": 4}, "mean_difference": 0.383, "mean_absolute_difference_as_percent_of_the_mean_size": 23.9, "mean_absolute_difference_in_changes_between_members_as_percent_of_their_mean_size": 154.5}}}, {"quantity": "the peak of the total cross section for ionisation by electrons, in Å²", "methods_and_checks": ["The binary-encounter-Bethe (BEB) model, on PySCF's Hartree–Fock orbitals with its threshold moved to DFT's ionisation energy, or on G₀W₀'s levels from ωB97X-D3(BJ). Both have core potentials beyond Ne. On 1 measured peak cross section of a transition metal's compound, BEB on Hartree–Fock's levels is off by 0.30 Å² (2.0%), but that is too few to judge."], "members": [{"member": "MnH(CO)4 (X = H)", "BEB on Hartree–Fock's levels": 13.7, "BEB on G₀W₀'s levels": 16.4}, {"member": "MnMe(CO)4 (X = Me)", "BEB on Hartree–Fock's levels": 16.3, "BEB on G₀W₀'s levels": 19.3}, {"member": "MnEt(CO)4 (X = Et)", "note": "MnEt(CO)4 has 1 further Mn–C contact at a bonding distance (2.24 Å) and 1 further Mn–H contact at a bonding distance (1.76 Å).", "BEB on Hartree–Fock's levels": 18.7, "BEB on G₀W₀'s levels": 22.2}, {"member": "Mn(CF3)(CO)4 (X = CF3, trifluoromethyl)", "BEB on Hartree–Fock's levels": 16.9, "BEB on G₀W₀'s levels": 20.6}, {"member": "Mn(SiH3)(CO)4 (X = SiH3, silyl)", "BEB on Hartree–Fock's levels": 17.1, "BEB on G₀W₀'s levels": 20.2}, {"member": "MnCl(CO)4 (X = Cl)", "BEB on Hartree–Fock's levels": 15.8, "BEB on G₀W₀'s levels": 18.8}, {"member": "MnBr(CO)4 (X = Br)", "BEB on Hartree–Fock's levels": 16.4, "BEB on G₀W₀'s levels": 19.5}, {"member": "MnI(CO)4 (X = I)", "BEB on Hartree–Fock's levels": 17.4, "BEB on G₀W₀'s levels": 20.4}], "agreement": {"BEB on G₀W₀'s levels against BEB on Hartree–Fock's levels": {"on_each_member's_sign": {"agree": 8, "disagree": 0}, "on_each_pair's_order": {"agree": 26, "disagree": 2}, "mean_difference": 3.14, "mean_absolute_difference_as_percent_of_the_mean_size": 19.0, "mean_absolute_difference_in_changes_between_members_as_percent_of_their_mean_size": 21.6}}}, {"quantity": "the mean static electronic polarisability, in Å³", "methods_and_checks": ["ωB97M-V without its VV10 term, in PySCF, with all electrons in x2c-TZVPPall and diffuse functions. The polarisability is the electronic part alone, from the dipole in small static fields. The check that follows covers only the members that are marked as within it. On 16 measured polarisabilities (of hydrides, halides, three metallocenes and OsO4), ωB97M-V is off by a mean of 0.31 Å³ (3.6%), which passes the limit of 6% that was set beforehand, as do its trends."], "members": [{"member": "MnH(CO)4 (X = H)", "ωB97M-V": 13.5}, {"member": "MnMe(CO)4 (X = Me)", "ωB97M-V": 15.6}, {"member": "MnEt(CO)4 (X = Et)", "note": "MnEt(CO)4 has 1 further Mn–C contact at a bonding distance (2.24 Å) and 1 further Mn–H contact at a bonding distance (1.76 Å).", "ωB97M-V": 16.9}, {"member": "Mn(CF3)(CO)4 (X = CF3, trifluoromethyl)", "ωB97M-V": 15.2}, {"member": "Mn(SiH3)(CO)4 (X = SiH3, silyl)", "ωB97M-V": 18.1}, {"member": "MnCl(CO)4 (X = Cl)", "ωB97M-V": 15.2}, {"member": "MnBr(CO)4 (X = Br)", "ωB97M-V": 16.4}, {"member": "MnI(CO)4 (X = I)", "ωB97M-V": 18.6}]}]}